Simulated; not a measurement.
{"fragment": "ZnO", "formula": "ZnO", "face": "Mo(110)", "about": "Part of a network of reactions for the thermal atomic layer deposition of Mo on itself. The slab was cut from the crystal at rev-vdW-DF2's lattice (a = 3.149 Å), and is 6.7 Å thick, with its lowest 50% of atoms held. In rev-vdW-DF2's tests of this slab with Cl, CO and an adatom, a finer k-mesh than the energies' moved an energy of adsorption by up to 0.03 eV (1.5%), a wider cell (where the site was the same) by 0.02 eV (0.8%), and more held layers by 0.02 eV (0.9%), where the percentages are of those energies' mean size. ", "method": "Plane-wave PAW DFT. rev-vdW-DF2 made the structures and vibrations, from starts that learned potentials proposed, and r²SCAN+rVV10, optB88-vdW and RPBE are single points on those structures. optB88-vdW is close kin to rev-vdW-DF2, so their agreement shows little, and RPBE has no dispersion, so it binds large fragments too weakly. A star marks what is adsorbed. Each fragment is alone in its cell on a clean face, where a film that grows is crowded and rough. Energies are electronic, with no zero-point energy unless they say so. The slab is Mo64, with its lowest 32 atoms held, in a cell of 1.12 nm² by 22.5 Å, with a dipole correction. Its k-mesh is 2×2 shifted for structures and 3×3 for energies, which are extrapolated from a Gaussian smearing of 0.2 eV. Each energy had a search for lower electronic states. rev-vdW-DF2's also tested for a magnet, and the other methods have spin only where it found one. Free molecules and solids were relaxed in rev-vdW-DF2 too, in cells and meshes of their own, and each method has one cutoff for them and the slab. Atoms count as bonded within 1.22 times the sum of their covalent radii plus 0.1 Å, and hollows of different stacking aren't told apart. Wavenumbers are with the slab held still, so by the reduced mass the stretch of a bond to one of its atoms is too low, by up to about half where that atom is much the lighter.", "search": "The learned potential PET-MAD relaxed 40 starts, which were made by docking it at random sites. It then tried 16 changes to the lowest. Another learned potential relaxed 48 more starts. DFT relaxed 4 of the proposed structures.", "known_errors": ["Against 9 binding energies of H, O and small molecules on Ru, Rh and Ir, derived from measurements, the mean absolute error was 0.33 eV (29% of the mean size) in rev-vdW-DF2, 0.49 (43%) in r²SCAN+rVV10, 0.33 (29%) in optB88-vdW and 0.29 (25%) in RPBE. In rev-vdW-DF2, all of them were too strong. RPBE's error is mostly that of NH₃ and two alkanes, which it binds too weakly or not at all. In rev-vdW-DF2, 7 differences between them of over 0.2 eV (0.61 on average) were 25% off, and 100% had the right sign. So rev-vdW-DF2 missed our pass mark (0.2 eV and 25%, with differences under 50% off and 85% right in sign). Trends between faces are barely tested. No measured case had a halogen, a precursor or a large ligand, or was on Mo or a compound.", "In all 26 whole reactions that were checked against tabulated enthalpies (of metal halides, carbonyls and RuO₄), all four methods put the way from the gaseous precursor to the film too far uphill, by a mean 1.6 to 1.9 eV a molecule (47% to 57% of the mean size). Their spread doesn't show this error, and how it's shared among the steps is unknown.", "A random 75 early fragments were searched again, about three times as hard and from another seed. In rev-vdW-DF2 that found a state over 0.1 eV lower (3% of a mean formation energy) in 6 of them, by at most 0.8 eV. The larger ones among them had had about 50 to 65 starts on PET-MAD, where later ones have 112."], "first_starts_that_became_something_else_on_PET-MAD": {"Zn* + O*": 37}, "formation_energy_eV": {"reaction": "Zn(solid) + H2O(g) → ZnO* + H2(g)", "rev-vdW-DF2": -0.78, "r²SCAN+rVV10": -0.66, "optB88-vdW": -0.92, "RPBE": -0.57, "range": "0.35 eV, 48% of their mean size (0.26 eV without RPBE)", "signs": "agree"}, "in_rev-vdW-DF2": {"bonded": "Zn to 3 Mo; O to 1 Mo", "bonds_to_the_slab_Å": {"Zn1–Mo(s)": [2.54, 2.83, 3.12], "O2–Mo(s)": [1.8]}, "own_bonds_Å": {"Zn1–O2": 2.04}, "bader_charge_e": -0.7, "bader_charges_e": {"Zn1": 0.25, "O2": -0.95}, "work_function_eV": {"clean": 4.84, "with_it": 4.77}, "d_band_centre_of_the_bonded_atoms_when_clean_eV": -0.21, "largest_move_of_a_slab_atom_Å": 0.37, "wavenumbers_cm-1": "15 86 111 156 276 675", "structure_Å": "Zn1 0.00 0.00 2.23; O2 -1.25 -1.61 2.16; Mo(s) -1.32 -1.67 0.37; Mo(s) 1.48 -1.60 0.01; Mo(s) 0.55 0.98 -0.04"}, "doubts": ["Some of these results are doubtful; see the notes after them."], "notes_on_the_results": {"doubts": ["In DFT 3 of its 4 starts didn't stay whole, and the lowest of those became Zn* + O*, so this minimum may be a high and short-lived one, whose energy is no guide to how strongly the face binds it."]}, "run_times": ["a search for a fragment's poses with the learned potential PET-MAD (66 atoms): 99 s on 16 vCPUs (AMD EPYC).", "relaxations with a learned potential, and not DFT (66 atoms): 6 s on one shared H100.", "rev-vdW-DF2 relaxation of a slab, 5 runs (64 to 66 atoms): 29 to 263 s each on 16 vCPUs (AMD EPYC).", "rev-vdW-DF2 single point on a slab, with a search for lower electronic states, 3 runs (64 to 66 atoms): 19 to 266 s each on 16 vCPUs (AMD EPYC).", "r²SCAN+rVV10 single point on a slab, with a search for lower electronic states, 2 runs (64 to 66 atoms): 123 to 144 s each on 16 vCPUs (AMD EPYC).", "optB88-vdW single point on a slab, with a search for lower electronic states, 2 runs (64 to 66 atoms): 37 to 67 s each on 16 vCPUs (AMD EPYC).", "RPBE single point on a slab, with a search for lower electronic states, 2 runs (64 to 66 atoms): 32 to 116 s each on 16 vCPUs (AMD EPYC, Intel Xeon).", "rev-vdW-DF2 force constants of an adsorbate by finite differences in the DFT code (66 atoms): 238 s on 16 vCPUs (Intel Xeon)."]}